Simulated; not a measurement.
{"formula": "TiMo2S4", "space_group": "C2/m", "property": "plasma frequency and Fermi velocity", "method": {"name": "r²SCAN", "program": "The DFT code and BoltzTraP2 26.3.1", "known_error": "In our tests on 28 metals, its plasma frequencies missed the measured ones by 13% in the median and were mostly too high, most of all in the magnets Fe and FeSn, at 1.7 and 2.6 times the measured."}, "notes": ["BoltzTraP2 interpolated the bands from 3611 irreducible k-points. The sums over the Fermi surface are at 300 K, without spin–orbit coupling, averaged over magnetic domains. The plasma frequency is Drude's, unscreened. All electrons are taken to have one mean free path λ, which isn't calculated. Correlations that make electrons heavier are left out.", "These are the figures of the magnetic order that is given, and can change much with that order.", "The remaining notes are on the crystal's structure and ground state.", "Without a U, r²SCAN can turn an insulating sulfide or selenide with moments into a metal, as r²SCAN did GaV₄S₈ in our tests, though most such metals had no gap in HSE06 either.", "r²SCAN can give a metal moments that are too large, or that the real one lacks, and can choose the wrong order."], "caution": "Some of these results are doubtful; see the notes after them.", "structure": {"cell": {"a": 13.149, "b": 3.255, "c": 5.978, "beta": 113.11}, "sites": [["Ti", "2a", 0, 0, 0], ["Mo", "4i", 0.2587, 0, 0.3145], ["S", "4i", 0.1113, 0, 0.447], ["S", "4i", 0.3601, 0, 0.0205]], "relaxed_in": "r²SCAN", "starting_structure": "a calculated one from the Materials Project"}, "values": {"plasma_frequency_eV": 1.01, "rms_fermi_velocity_1e5_m_per_s": 1.79, "resistivity_times_mean_free_path_1e-16_ohm_m2": 92.8, "lowest_plasma_frequency_eV": 0.6, "highest_plasma_frequency_eV": 1.28, "resistivity_times_mean_free_path_along_best_axis_1e-16_ohm_m2": 61.5, "resistivity_times_mean_free_path_along_worst_axis_1e-16_ohm_m2": 226}, "ground_state": {"method": "r²SCAN", "program": "dft", "energy_above_hull_meV_per_atom": 58, "magnetic_order": "antiferromagnetic"}, "notes_on_the_results": {"notes": ["The plasma frequency is 1.28 eV along b, 1.03 at 24° from [101] and 0.60 at 20° from [10−1], with a root mean square of 1.01. On their own k-mesh, these sums have 0.20 states per eV and atom at the Fermi level.", "The resistivity times λ is 61.5 × 10⁻¹⁶ Ω m² along b, 85.9 at 24° from [101] and 226 at 19° from [10−1], with a harmonic mean of 92.8.", "In this method it has few carriers, whose number rests on a slight overlap of the bands, so these figures are only rough.", "The remaining notes are on the crystal's structure and ground state.", "Learned potentials relaxed some other structures of this formula and put them higher, and DFT didn't calculate them, so one may still be lower."]}, "run_times": {"this_property": ["r²SCAN single point with band energies, 11 runs (14 atoms, 400 k-points, spin-polarised): from 27 s (bands at 172 k-points) to 2.7 min (bands at 903 k-points) on 16 vCPUs, summing to 14 min.", "BoltzTraP2, band interpolation and Boltzmann transport, 3 runs (14 atoms): from 4 s (8 bands, 172 irreducible k-points) to 14 s (10 bands, 1,276 irreducible k-points) on 4 vCPUs, summing to 22 s.", "BoltzTraP2, band interpolation and Boltzmann transport (14 atoms, 10 bands, 3,611 irreducible k-points): 26 s on 32 vCPUs (AMD EPYC).", "Together these used 4.1 vCPU-hours."]}}